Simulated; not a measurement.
{"formula": "Ag3VO4", "space_group": "C2/c", "property": "an insulator's quasiparticle gap, as photoemission measures it", "method": {"name": "a repeat of G₀W₀, starting from the crystal as relaxed in r²SCAN", "program": "VASP 6.6.1; our DFT code", "settings": {"start": "r²SCAN"}, "as_run": ["G₀W₀ was repeated only on a coarser k-mesh and with the smaller bases, with no estimate of the repeat's own error. The corrections for finer meshes and for the largest basis are our DFT code's in both results, and are unchecked."], "by_quantity": ["band gap, least direct gap: G₀W₀ from r²SCAN"], "the_first_calculation_in_general": "One step of many-body perturbation theory corrects a starting functional's band edges for screened exchange and correlation. Excitons, phonons and spin–orbit coupling, which usually lower absorption edges, are left out. Started from r²SCAN it averaged 0.1 eV above 24 simple solids' measured gaps, and started from HSE06 0.3, scattering by 0.2. From r²SCAN, shallow filled d levels left gaps too narrow, by 1.4 eV in CuCl and 0.5 in ZnO, probably partly because our basis is incomplete. Our DFT code calculates the quasiparticle levels. Our own scripts extrapolate them in plane waves and k-points, interpolate the corrections onto the crystal's denser bands, and for heavy atoms may estimate spin–orbit coupling from its effect in r²SCAN."}, "caution": "Some of these results are doubtful; see the notes after them.", "values": {"band_gap_by_G₀W₀_from_r²SCAN_in_eV": 2.0, "least_direct_gap_by_G₀W₀_from_r²SCAN_in_eV": 2.38, "excess_of_the_least_direct_gap_over_the_band_gap_by_G₀W₀_from_r²SCAN_in_eV": 0.37}, "structure": {"cell": {"a": 10.083, "b": 4.986, "c": 10.202, "beta": 115.64}, "sites": [["Ag", "4a", 0, 0, 0], ["Ag", "8f", 0.2378, 0.4528, 0.0945], ["V", "4e", 0, 0.5358, 0.25], ["O", "8f", 0.0931, 0.3329, 0.3979], ["O", "8f", 0.1207, 0.2653, 0.7127]], "relaxed_in": "r²SCAN", "starting_structure": "a measured one from the Crystallography Open Database"}, "notes_on_the_results": {"notes": ["VASP repeated G₀W₀ from r²SCAN on the ground state's structure, with its own PAW files, on 4 k-points. A band edge lies off that mesh, so the two codes are taken to differ there as they do on it. VASP also repeated the runs that extrapolate the basis, up to a cutoff of 165 eV in the screening, on a coarse mesh. The corrections for finer meshes and higher cutoffs are our DFT code's.", "Band gap by G₀W₀: 2.00 eV with VASP's runs in place of those of our DFT code, against 1.98 from our DFT code alone. The least direct gap is 2.38 eV, against 2.36.", "G₀W₀ was repeated only on a coarser k-mesh and with the smaller bases, with no estimate of the repeat's own error. The corrections for finer meshes and for the largest basis are our DFT code's in both results, and are unchecked."]}, "run_times": {"this_calculation": ["Our DFT code, G₀W₀@r²SCAN quasiparticle energies with their ground state (16 atoms, 4 k-points, 619 bands, 100 eV screening cutoff): 15 s on 4 vCPUs (Intel Xeon)."]}}